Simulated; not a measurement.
{"formula": "CoRh4Pt", "space_group": "P4/mmm", "property": "optical response and colour of a metal", "method": {"name": "r²SCAN", "program": "dft", "known_error": "In our tests on 21 metals, its reflectance near 633 nm missed the measured one by 4 percentage points in the median, but by 19 to 28 in copper, TiN and AuAl₂, and in an earlier test by 38 in VN."}, "notes": ["The spectrum is that of independent particles, without local fields or spin–orbit coupling. The free electrons' damping isn't calculated, but taken as 0.1 eV. The transitions between bands are smeared by 0.1 eV, and their lifetimes, which would smooth peaks and dips, are left out.", "A reflectance is a flat surface's at normal incidence, and the colour is that of its mirror reflection in daylight. They and ε are means over polarisations. The film is free-standing and has that mean ε, and the sunlight is AM1.5G. The sphere is far smaller than the wavelength, and a value for a range is a mean over photon energy.", "These are the figures of the magnetic order that is given, and can change much with that order. The plasma energy and colour can be far off if the moments are false.", "The lowest plasmon is taken as the first energy at which ε₁ rises through zero with an ε₂ under 2, or under 5 if that zero is sharp. The strongest peak of energy loss can lie far higher. Over 8 eV ε₁ often grazes zero, so the plasmon can be many eV wide, and another zero could have counted. Its energy hasn't been tested against measurement.", "The remaining notes are on the crystal's structure and ground state.", "r²SCAN puts the magnetic metals Cr, Fe and Co too low in energy beside many of their compounds, so one that has been made can seem unstable, most of all where that element is among its competing phases.", "r²SCAN can give a metal moments that are too large, or that the real one lacks, and can choose the wrong order."], "caution": "The crystal's structure or ground state is in some doubt; see the notes after the results.", "values": {"unscreened_plasma_energy_of_free_electrons_eV": 6.45, "least_unscreened_plasma_energy_over_polarisations_eV": 5.54, "polarisation_of_plasmon_and_onset": "across c", "lowest_plasmon_eV": 8.73, "interband_onset_eV": null, "reflectance_percent": {"450 nm": 73, "550 nm": 78, "633 nm": 78, "650 nm": 78}, "permittivity_at_633_nm": {"ε1": -27, "ε2": 31}, "interband_ε2": {"0.5 eV": 218, "0.75 eV": 105, "1 eV": 75, "1.25 eV": 55, "1.5 eV": 41, "2 eV": 30, "3 eV": 16, "5 eV": 4.5}, "plasmonic_quality_−ε1/ε2_at_633_nm": 0.89, "colour_CIELAB": {"L*": 91, "a*": -1, "b*": 4, "C*": 4}, "sunlight_absorbed_by_an_opaque_piece_percent": 19, "daylight_through_a_10_nm_film_percent": 12, "width_of_hyperbolic_range_eV": 0.0, "absorption_of_a_small_sphere_in_water_um2_per_um3": {"400 to 700 nm": 8.1, "700 to 1350 nm": 1.7}, "mean_interband_ε2_from_800_to_2500_nm": 86}, "structure": {"cell": {"a": 2.698, "c": 11.236}, "sites": [["Co", "1a", 0, 0, 0], ["Rh", "2g", 0, 0, 0.3242], ["Rh", "2h", 0.5, 0.5, 0.1555], ["Pt", "1d", 0.5, 0.5, 0.5]], "relaxed_in": "r²SCAN", "starting_structure": "a calculated one from the Alexandria database"}, "ground_state": {"method": "r²SCAN", "program": "dft", "energy_above_hull_meV_per_atom": 61, "magnetic_order": "ferromagnetic", "kind_of_order_is_decided_in_this_method": false}, "notes_on_the_results": {"notes": ["The free electrons' plasma energy is 6.45 eV (6.9 across c and 5.5 along c). The plasmon is given for light polarised across c, where the crystal conducts best. With the transitions between bands, the lowest plasmon lies at 8.73 eV, where that polarisation's ε₁ rises through zero and ε₂, with the free electrons' part, is 2.0.", "For light polarised across c, the ε₂ of the transitions between bands is already over 1 at 0.3 eV, the lowest energy that is looked at, so no onset is given. A clear window, in which it stays under 1 just above the plasmon, is looked for only where the plasmon lies under 5 eV.", "At 633 nm, depending on the polarisation, it reflects 79% across c and 75% along c, a contrast of 3 points by the unrounded values.", "The absorption of a small sphere of it in water has no strong, clear peak between 0.5 and 5 eV, but rises to 98 μm² per μm³ by 5 eV. The sphere's plasmon needs ε₁ near −3.5 and a small ε₂.", "The remaining notes are on the crystal's structure and ground state.", "The magnetic order is undecided, since the lowest states are too close to rank with confidence."]}, "run_times": {"this_property": ["r²SCAN single point with independent-particle optics (6 atoms, 1,296 k-points, 324-point k-mesh for the optics, 113 bands, k·p interpolation between the k-points, spin-polarised): 2.3 min on 4 vCPUs (AMD EPYC)."]}}